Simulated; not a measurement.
{"formula": "SrFeRuGe2", "space_group": "I-4m2", "property": "Mössbauer parameters", "of": {"nucleus": "99Ru"}, "method": {"name": "r²SCAN", "program": "dft", "known_error": "In our tests its isomer shifts missed 11 measured ones by 0.06 mm/s on average, of a range of 1.9."}, "notes": ["The parameters are for atoms at rest. Velocities are for the γ ray of 89.4 keV. The coupling is eQVzz, for the excited level's tabulated quadrupole moment Q of +231 mb (Stone, IAEA, INDC(NDS)-0833, 2021).", "The hyperfine field rests on the calculated magnetic order, leaves out its orbital and dipolar parts, which can be as large, and isn't given as a value. In our tests on two oxides, with parallel spins, it was 0.9 and 2.9 times the measured one.", "The isomer shift is against Ru metal, from the density at the nucleus by a straight line that is fitted to the measured shifts of 11 sites. Four of those are complex ions, which we calculated in salts of our own choice. We haven't compared this nucleus's calculated couplings with measured ones.", "The gradients are those of the magnetic state, whose order, uneven filling of the orbitals or slight distortion can give a site a gradient or an asymmetry that the structure's symmetry forbids.", "The remaining notes are on the crystal's structure and ground state.", "r²SCAN puts the magnetic metals Cr, Fe and Co too low in energy beside many of their compounds, so one that has been made can seem unstable, most of all where that element is among its competing phases.", "A non-collinear magnetic order, of which none was calculated, may be lower.", "r²SCAN can give a metal moments that are too large, or that the real one lacks, and can choose the wrong order."], "caution": "The crystal's structure or ground state is in some doubt; see the notes after the results.", "values": {"sites": {"Ru": {"isomer_shift_mm_per_s": -0.42, "quadrupole_coupling_mm_per_s": -0.06, "Vzz_1e21_V_per_m2": -0.81, "asymmetry": 0, "Vzz_axis": "along c", "contact_hyperfine_field_T": null}}}, "structure": {"cell": {"a": 4.061, "c": 11.367}, "sites": [["Sr", "2a", 0, 0, 0], ["Fe", "2c", 0, 0.5, 0.25], ["Ru", "2d", 0, 0.5, 0.75], ["Ge", "4e", 0, 0, 0.3712]], "relaxed_in": "r²SCAN", "starting_structure": "a calculated one from the Alexandria database"}, "ground_state": {"method": "r²SCAN", "program": "dft", "energy_above_hull_meV_per_atom": 53, "magnetic_order": "ferromagnetic", "kind_of_order_is_decided_in_this_method": false}, "notes_on_the_results": {"notes": ["At Ru the calculation gives a contact hyperfine field of −13.0 T, counted as positive along the crystal's net spin moment.", "By Löwdin's projections, Ru's d orbitals hold 7.48 electrons, and dxy + dx²−y² − (dxz + dyz)/2 − dz² is −0.08, with z along the axis of Vzz. These counts move charge from anions to cations, so they compare only between sites with like neighbours, and to about 0.03 electron. A positive imbalance makes Vzz more positive, but uneven p orbitals, which aren't counted, often outweigh it.", "The remaining notes are on the crystal's structure and ground state.", "The magnetic order is undecided, since the lowest states are too close to rank with confidence."]}, "run_times": {"this_property": ["r²SCAN single point with electric field gradients (5 atoms, 4,000 k-points, spin-polarised): 66 s on 16 vCPUs (AMD EPYC).", "r²SCAN single point with electric field gradients (5 atoms, 2,048 k-points, spin-polarised): 2.1 min on 4 vCPUs (AMD EPYC).", "r²SCAN single point (5 atoms, 12×12×12 k-mesh, spin-polarised): 2.1 min on 4 vCPUs (AMD EPYC).", "Together these used 34 vCPU-minutes."]}}